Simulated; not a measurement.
{"formula": "Ba4Zr3TiO12", "space_group": "I4mm", "property": "piezoelectric response", "method": {"name": "r²SCAN, from the Berry phases and stresses of strained cells, the Born charges and the vibrations at Γ, at 0 K", "program": "dft", "known_error": "In our tests of r²SCAN on three crystals like wurtzite, d₃₃ was 2 to 20% from the measured one, and a soft crystal's coefficients, or those whose electrons' and atoms' parts largely cancel, can be much further off."}, "notes": ["The remaining notes are on the crystal's structure and ground state.", "In a wide-gap oxide of Ti, V, Nb, Ta, Mo or W, the gap in r²SCAN is typically 0 to 15% below the measured edge of absorption, by our tests."], "structure": {"cell": {"a": 8.302, "c": 8.323}, "sites": [["Ba", "8c", 0.2495, 0.2495, 0], ["Zr", "2a", 0, 0, 0.2465], ["Zr", "4b", 0, 0.5, 0.2521], ["Ti", "2a", 0, 0, 0.7446], ["O", "2a", 0, 0, -0.0012], ["O", "2a", 0, 0, 0.5141], ["O", "4b", 0, 0.5, 0.0032], ["O", "8d", 0.2421, 0, 0.7533], ["O", "8d", 0.25, 0, 0.2558]], "relaxed_in": "r²SCAN", "starting_structure": "an ordered model of a disordered alloy, made by putting other elements into a structure from the Materials Project or the Crystallography Open Database and relaxing it with the learned potential PET-OMat"}, "values": {"largest_longitudinal_e_C_per_m2": null, "largest_longitudinal_d_pC_per_N": null, "largest_shear_d_pC_per_N": null, "size_of_hydrostatic_d_pC_per_N": null, "largest_longitudinal_g_mV_m_per_N": null, "largest_thickness_coupling_k2_percent": null, "largest_shear_thickness_coupling_k2_percent": null, "largest_clamped_film_e31f_C_per_m2": null, "largest_harvesting_figure_GPa": null, "e_C_per_m2": null, "d_pC_per_N": null}, "ground_state": {"method": "r²SCAN", "program": "dft", "energy_above_hull_meV_per_atom": 10, "magnetic_order": "none"}, "notes_on_the_results": {"notes": ["No reliable coefficients were found. A vibration at Γ is imaginary, at 68i cm⁻¹, so in r²SCAN the crystal would distort, unless zero-point motion or heat holds it. The response to a strain is given only at a minimum. That vibration's kinetic energy is 43% O, 28% Zr and 25% Ti. Moving the atoms along the vibration at 68i cm⁻¹ would lower the space group to Cm, or further, depending on how its components are combined."]}, "run_times": {"this_property": ["r²SCAN DFPT Γ-point phonons, permittivity and Born charges with their ground state (20 atoms, 32 k-points, 32-point k-mesh for the density and further k-points of its own for the field's response): 47 s on 16 vCPUs (AMD EPYC)."]}}